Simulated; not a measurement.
{"formula": "BaHfF6", "space_group": "Cmme", "property": "band gap under pressure", "method": {"name": "r²SCAN, from cells of slightly less and more volume with the shape and atoms relaxed, at 0 K", "program": "dft", "known_error": "In our tests of r²SCAN on nine mostly stiff crystals without moments, the gap's dE/d ln V was on average 1.0 eV from the measured one and its dE/dP 7 meV per GPa, though a soft crystal's error per GPa can be many times that."}, "notes": ["The slopes leave out spin–orbit coupling, which can change them.", "The remaining notes are on the crystal's structure and ground state.", "The gap of a halide in r²SCAN is typically 25 to 35% too narrow, by our tests.", "With spin–orbit coupling a gap in r²SCAN is usually too narrow, so it needn't be nearer the real one than the gap without."], "caution": "Some of these results are doubtful; see the notes after them.", "values": {"gap_slope_with_pressure_meV_per_GPa": null, "gap_slope_with_log_volume_eV": null, "least_direct_gap_slope_with_log_volume_eV": null, "hydrostatic_bulk_modulus_GPa": 63.5}, "structure": {"cell": {"a": 7.578, "b": 11.487, "c": 5.459}, "sites": [["Ba", "4g", 0, 0.25, 0.4375], ["Hf", "4a", 0.25, 0, 0], ["F", "8m", 0, 0.0656, 0.1571], ["F", "16o", 0.1922, 0.1259, 0.7525]], "relaxed_in": "r²SCAN", "starting_structure": "a calculated one from the Materials Project"}, "ground_state": {"method": "r²SCAN", "program": "dft", "energy_above_hull_meV_per_atom": 9, "band_gap_eV": 8.05, "band_gap_with_spin_orbit_eV": 7.92, "magnetic_order": "none"}, "notes_on_the_results": {"notes": ["With 2% less and more volume (steps of 0.02 in ln V), and the shape and atoms relaxed, the pressure changes by +1.18 and −1.36 GPa, which is a bulk modulus of 63.5 GPa. Each 1% of volume changes a by 0.32%, b by −0.25% and c by 0.93%.", "The r²SCAN gap changes by −44 meV when squeezed and by −86 meV when stretched. Those make no single slope. The squeezed side alone gives a dE/d ln V of 2.21 eV and the stretched side −4.32, and neither counts as a result.", "The least direct gap changes by −39 meV when squeezed and by −92 meV when stretched. Those make no single slope. The squeezed side alone gives a dE/d ln V of 1.95 eV and the stretched side −4.62, and neither counts as a result.", "Its elastic constants give a hydrostatic bulk modulus of 58.7 GPa instead, so the modulus and any slopes are rough.", "The remaining notes are on the crystal's structure and ground state.", "The crystal lies 9 meV per atom above another structure of this formula, one built by analogy with a form of BaZrF₆, in space group P2_1/c."]}, "run_times": {"this_property": ["r²SCAN relaxation in a fixed cell, 8 runs (16 atoms, 192 k-points): from 10 s (1 step) to 23 s (5 steps) on 16 vCPUs (AMD EPYC), summing to 2.1 min.", "r²SCAN single point with band energies, 3 runs (16 atoms): from 24 s (48 k-points, bands at 39 k-points) to 27 s (48 k-points, bands at 36 k-points) on 4 vCPUs (AMD EPYC), summing to 77 s.", "Together these used 39 vCPU-minutes."]}}